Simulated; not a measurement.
{"formula": "LaNiSb2", "space_group": "P4/nmm", "property": "Bader charges", "method": {"name": "r²SCAN, with Bader's analysis of the density", "program": "our DFT code", "known_error": "In our tests on over 100 crystals, our DFT code's and VASP's mean charges of an element differed by 0.01 e in the median, and by about 0.3 e at most, in perchlorates, where our DFT code's match a calculation with all the electrons."}, "notes": ["A Bader charge is not an oxidation state: in a salt it's usually smaller, and in an alloy it also counts how the atoms share the space.", "Our own script averages the atoms' charges, and gives any maximum of the density on a bond between two like atoms of a non-metal or metalloid to those atoms.", "Electrons between the atoms, as in an electride, count as an atom's unless the density has a maximum there.", "The values leave out spin–orbit coupling."], "structure": {"origin_choice": 2, "cell": {"a": 4.422, "c": 10.087}, "sites": [["La", "2c", 0.25, 0.25, 0.2426], ["Ni", "2a", 0.75, 0.25, 0], ["Sb", "2b", 0.75, 0.25, 0.5], ["Sb", "2c", 0.25, 0.25, 0.8764]], "relaxed_in": "r²SCAN", "starting_structure": "a calculated one from the Materials Project"}, "values": {"mean_charges_e": {"La": 1.52, "Ni": -0.32, "Sb": -0.6}, "mean_basin_volumes_Å3": {"La": 22.7, "Ni": 14.7, "Sb": 30.6}}, "ground_state": {"method": "r²SCAN", "program": "our DFT code", "energy_above_hull_meV_per_atom": 43, "magnetic_order": "none"}, "run_times": {"this_property": ["Our DFT code, r²SCAN single point with Bader charges (8 atoms, 432 k-points): 25 s on 4 vCPUs (Intel Xeon)."]}}